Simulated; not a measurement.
{"formula": "InSn2I5", "space_group": "I4/mcm", "property": "phonon spectrum", "method": {"name": "harmonic phonons by finite displacements in r²SCAN+rVV10", "program": "Our DFT code for the forces and phonopy 4.13 for the interpolation, with our own scripts for the force constants and sums", "known_error": "In our tests of r²SCAN, 11 of 136 crystals with a measured structure had an imaginary mode, and in 7 crystals whose lowest mode was at 20i to 73i cm⁻¹, VASP's lay within 9 cm⁻¹ of it."}, "notes": ["The force constants are from frozen waves at 4 distinct wavevectors, on a superlattice that is at least 17 Å across.", "The LO–TO splitting is from Born charges and ε∞ found by perturbation theory in our DFT code with r²SCAN.", "The optical frequencies at Γ are without the shift of the longitudinal modes.", "The zone's boundary is listed only where a wave doubles the cell.", "The dispersion's lines are in the reciprocal axes of the conventional cell, and run from Γ up to the wave that doubles the primitive cell. A point with * is interpolated, which is least sure for the lowest branches, and can make a real mode imaginary. At ζ = 0 the longitudinal modes have their shift for that direction.", "A negative frequency is an imaginary one.", "Wavevectors q are in the reciprocal axes of the conventional cell.", "The values leave out spin–orbit coupling.", "The remaining notes are on the crystal's structure and ground state.", "The gap of a halide in r²SCAN+rVV10 is typically 25 to 35% too narrow, by our tests.", "With spin–orbit coupling a gap in r²SCAN+rVV10 is usually too narrow, so it needn't be nearer the real one than the gap without."], "caution": "Some of these results are doubtful; see the notes after them.", "structure": {"cell": {"a": 8.766, "c": 15.226}, "sites": [["In", "4a", 0, 0, 0.25], ["Sn", "8h", 0.1724, 0.6724, 0], ["I", "4c", 0, 0, 0], ["I", "16l", 0.159, 0.659, 0.3584]], "relaxed_in": "r²SCAN+rVV10", "starting_structure": "a calculated one from the Materials Project"}, "values": {"has_imaginary_modes": true, "most_imaginary_frequency_cm-1": -30, "most_imaginary_at": "q = (1/2, 1/2, 0)", "highest_frequency_cm-1": 148, "optical_frequencies_at_gamma_cm-1": [-29, -29, 21, 21, 23, 25, 25, 26, 26, 27, 36, 36, 45, 45, 50, 50, 53, 53, 55, 55, 58, 58, 58, 59, 61, 62, 62, 65, 65, 74, 76, 80, 80, 84, 95, 97, 97, 104, 107, 107, 114, 117, 117, 128, 137], "highest_longitudinal_frequency_at_gamma_cm-1": 147, "frequencies_at_zone_boundary_cm-1": {"q = (1/2, 1/2, 0)": [-30, -28, 17, 18, 18, 22, 25, 26, 26, 27, 29, 33, 34, 35, 36, 39, 41, 42, 49, 52, 52, 52, 56, 58, 59, 59, 59, 62, 62, 68, 71, 72, 72, 77, 86, 86, 92, 94, 95, 97, 104, 108, 114, 114, 117, 121, 128, 135], "q = (0, 0, 1)": [-27, -27, 17, 17, 19, 20, 20, 23, 23, 26, 31, 37, 38, 38, 42, 42, 47, 47, 48, 50, 52, 56, 56, 58, 59, 61, 61, 64, 65, 66, 68, 68, 68, 77, 78, 81, 81, 95, 97, 97, 98, 104, 104, 110, 118, 118, 138, 148], "q = (1/2, 0, 1/2)": [19, 19, 20, 20, 24, 24, 26, 26, 31, 31, 36, 36, 37, 37, 39, 39, 44, 44, 46, 46, 47, 47, 54, 54, 59, 59, 59, 59, 68, 68, 71, 71, 76, 76, 84, 84, 91, 91, 99, 99, 102, 102, 114, 114, 123, 123, 133, 133]}, "dispersion_cm-1": {"(ζ, 0, 0)": {"ζ = 0": [-29, 0, 0, 0, 21, 21, 23, 24, 25, 26, 26, 27, 36, 36, 45, 45, 50, 50, 53, 53, 54, 55, 58, 58, 58, 59, 61, 62, 62, 65, 65, 74, 75, 76, 80, 84, 92, 95, 97, 101, 104, 107, 107, 114, 117, 128, 132, 137], "ζ = 1/2*": [15, 17, 17, 24, 24, 25, 26, 27, 30, 31, 32, 36, 36, 38, 38, 42, 44, 44, 45, 45, 50, 51, 51, 54, 59, 59, 60, 60, 66, 68, 72, 73, 73, 78, 83, 84, 90, 91, 96, 102, 102, 103, 113, 116, 117, 128, 130, 134], "ζ = 1": [-27, -27, 17, 17, 19, 20, 20, 23, 23, 26, 31, 37, 38, 38, 42, 42, 47, 47, 48, 50, 52, 56, 56, 58, 59, 61, 61, 64, 65, 66, 68, 68, 68, 77, 78, 81, 81, 95, 97, 97, 98, 104, 104, 110, 118, 118, 138, 148]}, "(ζ, ζ, 0)": {"ζ = 0": [-29, 0, 0, 0, 21, 21, 23, 24, 25, 26, 26, 27, 36, 36, 45, 45, 50, 50, 53, 53, 54, 55, 58, 58, 58, 59, 61, 62, 62, 65, 65, 74, 75, 76, 80, 84, 92, 95, 97, 101, 104, 107, 107, 114, 117, 128, 132, 137], "ζ = 1/4*": [-24, 13, 13, 19, 19, 20, 25, 26, 26, 26, 28, 30, 33, 38, 42, 43, 43, 47, 48, 49, 52, 53, 55, 56, 59, 59, 61, 62, 63, 67, 69, 72, 73, 80, 82, 84, 88, 97, 98, 102, 102, 108, 114, 115, 115, 123, 132, 135], "ζ = 1/2": [-30, -28, 17, 18, 18, 22, 25, 26, 26, 27, 29, 33, 34, 35, 36, 39, 41, 42, 49, 52, 52, 52, 56, 58, 59, 59, 59, 62, 62, 68, 71, 72, 72, 77, 86, 86, 92, 94, 95, 97, 104, 108, 114, 114, 117, 121, 128, 135]}, "(0, 0, ζ)": {"ζ = 0": [-29, -29, 0, 0, 0, 21, 21, 25, 25, 26, 26, 27, 36, 36, 45, 45, 50, 50, 53, 53, 53, 55, 55, 58, 58, 58, 59, 61, 62, 62, 65, 73, 74, 76, 80, 80, 84, 95, 97, 97, 104, 107, 107, 114, 117, 117, 137, 147], "ζ = 1/2*": [-28, -28, 12, 12, 16, 16, 23, 23, 24, 24, 26, 29, 41, 41, 44, 44, 47, 47, 50, 52, 52, 53, 56, 58, 58, 59, 60, 61, 66, 66, 67, 69, 72, 77, 80, 80, 81, 95, 97, 97, 101, 106, 106, 112, 117, 117, 138, 147], "ζ = 1": [-27, -27, 17, 17, 19, 20, 20, 23, 23, 26, 31, 37, 38, 38, 42, 42, 47, 47, 48, 50, 52, 56, 56, 58, 59, 61, 61, 64, 65, 66, 68, 68, 68, 77, 78, 81, 81, 95, 97, 97, 98, 104, 104, 110, 118, 118, 138, 148]}}, "density_of_states": {"bin_width_cm-1": 10, "percent_of_modes": [0, 6, 13, 8, 12, 14, 8, 8, 6, 5, 6, 6, 2, 4, 0], "percent_imaginary": 2.0}, "mean_frequency_cm-1": null, "zero_point_energy_meV_per_atom": null, "vibrational_entropy_J_per_K_mol_atoms": null, "isochoric_heat_capacity_J_per_K_mol_atoms": null}, "ground_state": {"method": "r²SCAN+rVV10", "program": "our DFT code", "energy_above_hull_meV_per_atom": 12, "magnetic_order": "none"}, "notes_on_the_results": {"notes": ["There are imaginary modes at 3 of the 4 wavevectors that were calculated. The lowest calculated mode is 30i cm⁻¹ at q = (1/2, 1/2, 0). It has 90% of its kinetic energy on Sn, and moves the atoms mostly perpendicular to c. Sn moves furthest. So the crystal would distort at 0 K, unless zero-point motion prevents it. Heat can make such a structure stable, which harmonic phonons can't show.", "The sums over the modes don't count as values, since they need every mode to be real. With every imaginary mode, which is 2.0% of all, taken as a real one of the same size, the sums over the zone give a mean frequency of 62 cm⁻¹, a zero-point energy of 11.6 meV per atom, and at 298 K an entropy of 59.3 and a heat capacity of 24.7 J/(K·mol of atoms)."]}, "run_times": {"this_property": ["Our DFT code, r²SCAN+rVV10 single point (16 atoms, 4×4×4 k-mesh): 27 s on 4 vCPUs (AMD EPYC).", "Our DFT code, r²SCAN+rVV10 single point, 35 runs: from 25 s (16 atoms, 4×4×4 k-mesh) to 85 s (32 atoms, 32 k-points) on 16 vCPUs, summing to 28 min.", "Our DFT code, r²SCAN DFPT permittivity and Born charges with their ground state (16 atoms, 3×3×3 k-mesh, further k-points of its own for the field's response): 47 s on 16 vCPUs (AMD EPYC).", "phonopy, phonon spectrum and thermal properties from given force constants (16 atoms): 3 s on 4 vCPUs (AMD EPYC).", "phonopy, phonon density of states from given force constants (16 atoms): 2 s on 4 vCPUs (AMD EPYC).", "phonopy, phonon dispersion from given force constants (16 atoms): 2 s on 4 vCPUs (AMD EPYC).", "Together these used 7.8 vCPU-hours."]}}